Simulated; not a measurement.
{"formula": "Ca2CoPdN", "space_group": "P4/mmm", "property": "optical response and colour of a metal", "method": {"name": "r²SCAN", "program": "dft", "known_error": "In our tests on 21 metals, its reflectance near 633 nm missed the measured one by 4 percentage points in the median, but by 19 to 28 in copper, TiN and AuAl₂, and in an earlier test by 38 in VN."}, "notes": ["The spectrum is that of independent particles, without local fields or spin–orbit coupling. The free electrons' damping isn't calculated, but taken as 0.1 eV. The transitions between bands are smeared by 0.1 eV, and their lifetimes, which would smooth peaks and dips, are left out.", "A reflectance is a flat surface's at normal incidence, and the colour is that of its mirror reflection in daylight. They and ε are means over polarisations. The film is free-standing and has that mean ε, and the sunlight is AM1.5G. The sphere is far smaller than the wavelength, and a value for a range is a mean over photon energy. The dip is the lowest clear local minimum from 390 to 750 nm, and its place is only rough.", "These are the figures of the magnetic order that is given, and can change much with that order. The plasma energy and colour can be far off if the moments are false.", "The remaining notes are on the crystal's structure and ground state.", "r²SCAN can give a metal moments that are too large, or that the real one lacks, and can choose the wrong order.", "r²SCAN puts the magnetic metals Cr, Fe and Co too low in energy beside many of their compounds, so this crystal's energy above the hull may be too high."], "caution": "Some of these results are doubtful; see the notes after them.", "values": {"unscreened_plasma_energy_of_free_electrons_eV": null, "polarisation_of_plasmon_and_onset": "none, as they are those of the mean ε", "lowest_plasmon_eV": null, "interband_onset_eV": null, "reflectance_percent": {"450 nm": 50, "550 nm": 44, "633 nm": 49, "650 nm": 50}, "permittivity_at_633_nm": {"ε1": -1.4, "ε2": 15}, "dip_in_reflectance": {"wavelength_nm": 530, "reflectance_percent": 44}, "interband_ε2": {"0.5 eV": 34, "0.75 eV": 54, "1 eV": 26, "1.25 eV": 16, "1.5 eV": 14, "2 eV": 14, "3 eV": 9.6, "5 eV": 3.3}, "plasmonic_quality_−ε1/ε2_at_633_nm": 0.09, "colour_CIELAB": {"L*": 73, "a*": 5, "b*": -4, "C*": 6}, "sunlight_absorbed_by_an_opaque_piece_percent": 50, "daylight_through_a_10_nm_film_percent": 34, "width_of_hyperbolic_range_eV": 0.0, "absorption_of_a_small_sphere_in_water_um2_per_um3": {"400 to 700 nm": 20, "700 to 1350 nm": 7.2}, "mean_interband_ε2_from_800_to_2500_nm": 29}, "structure": {"cell": {"a": 4.994, "c": 3.537}, "sites": [["Ca", "2e", 0, 0.5, 0.5], ["Co", "1a", 0, 0, 0], ["Pd", "1c", 0.5, 0.5, 0], ["N", "1b", 0, 0, 0.5]], "relaxed_in": "r²SCAN", "starting_structure": "a calculated one from the Alexandria database"}, "ground_state": {"method": "r²SCAN", "program": "dft", "energy_above_hull_meV_per_atom": 42, "magnetic_order": "antiferromagnetic"}, "notes_on_the_results": {"notes": ["In this method it is a semimetal, whose few free carriers depend on how the Fermi level is smeared. Their plasma energy comes out about 1.3 eV (1.0 across c and 1.8 along c), which is too rough to count as a value, and the plasmon gets none either.", "Up to 8 eV, the mean ε₂ of the transitions between bands has local peaks of 55 at 0.7 eV, 21 at 1.8 eV and 4.1 at 6.1 eV. It is already over 1 at 0.3 eV, the lowest energy that is looked at, so no onset is given.", "At 633 nm, by axis, ε is 2.3 + 12i across c and −8.6 + 21i along c. Depending on the polarisation, it reflects 41% across c and 63% along c, a contrast of 22 points.", "Between 0.5 and 5 eV, a small sphere of it in water absorbs with its most prominent peak at 4.04 eV, where its cross-section for each volume is 80 μm² per μm³ and ε is −1.8 + 4.4i for the polarisation that absorbs most. The sphere's plasmon needs ε₁ near −3.5 and a small ε₂.", "From 5.60 eV to 7.40 eV, ε₁ is negative for one polarisation and positive for another, and that is the widest of several such stretches. But to count as hyperbolic it has to be larger in size than ε₂ in both, and no such range is 0.05 eV wide. Within that stretch it comes nearest at 6.31 eV, where ε is 0.98 + 3.8i across c and −1.2 + 4.3i along c.", "The remaining notes are on the crystal's structure and ground state.", "The ground state's bands, in r²SCAN, touch or overlap only slightly, and that functional can close a real gap."]}, "run_times": {"this_property": ["r²SCAN single point with independent-particle optics (10 atoms, 720 k-points, 155 bands, k·p interpolation between the k-points, spin-polarised): 2.3 min on 16 vCPUs (AMD EPYC)."]}}